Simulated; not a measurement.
{"material": "amorphous Zr₈₇Hf₁₃ oxide", "family": "amorphous high-κ oxides", "design": {"base": "Zr", "second": "Hf", "second_percent": 13, "third": null, "third_percent": 0, "fourth": null, "fourth_percent": 0, "nitrogen": 0}, "nominal_atomic_percent": {"Hf": 4.33, "O": 66.67, "Zr": 29.0}, "method": "One cell of this glass, which learned potentials quenched from the melt and DFT then relaxed. One cell's values scatter about the glass's. Springs kept the hot anions from pairing. So fast a quench leaves more disorder than a real glass has, and the composition may really crystallise or unmix. VASP then calculated the cells in r²SCAN+rVV10 at one k-point, without spin. A cell counts as relaxed if no force is over 0.15 eV/Å. A learned potential proposes how the ions follow a strain or a field, and directions in which it slides are pinned. That can leave one cell's modulus a fifth too high. The moduli are Voigt's averages, an upper bound. Neighbours are counted within 1.32 times the cation's usual distance to its three nearest anions, and their means are over the cations. The mean bond length averages each kind of bond's median. The formation energy is from the elements' crystals and molecules, whose runs had their own cutoff and k-meshes, with no correction. The electrons' responses are plain r²SCAN's. The spectrum is of independent electrons on a finer mesh, with the empty bands raised by HSE06's shift. Tauc's line is fitted where α is 30,000 to 200,000 per cm, and no gap is given where it ends well below the cells' lowest transitions. The index is at 633 nm, from ε∞ in a finite field, with that spectrum's dispersion.", "check_against_measurements": {"summary": "Against measurements on dense films and bulk glasses of oxides and oxynitrides, this method's mean error, and its root-mean-square error in a change, were: density 1% low and 5% (45 cases); Young's modulus 18% low and 21% (29 cases); index 1% high and 3% (34 cases); dielectric constant κ 3% low and 37% (76 cases); Tauc gap 13% low and 23% (31 cases, and 1 with no value). Over amorphous materials of all sorts, they were 1% high and 2% for 50 bond lengths, and 1% high and 13% for 53 coordination numbers. No formation energy or thermal conductivity was compared.", "properties": {"density": {"bar": "met", "least_change_taken_as_resolved": "12%"}, "Young's modulus": {"bar": "missed, with an error in a change of 21% (23% among films), against a bar of 11% and 64% for predicting no change", "least_change_taken_as_resolved": "26%"}, "refractive index": {"bar": "missed, with an error in a change of 4.1% among films, against a bar of 3.5% and 19% for predicting no change", "least_change_taken_as_resolved": "7%"}, "dielectric constant κ": {"bar": "missed, with an error in a change of 37% (45% among films), against a bar of 15% and 90% for predicting no change", "least_change_taken_as_resolved": "57%"}, "Tauc gap": {"bar": "missed, with an error in a change of 23%, against a bar of 9% and 39% for predicting no change", "least_change_taken_as_resolved": "26%"}, "mean bond length": {"bar": "missed, with an error in a change of 2.7% among films, against a bar of 2% and 22% for predicting no change", "least_change_taken_as_resolved": "4%"}, "mean coordination number": {"bar": "missed, with an error in a change of 13% (15% among films), against a bar of 10% and 69% for predicting no change", "least_change_taken_as_resolved": "17%"}}}, "known_limit": "In the comparison with measurements, five of nine films with much La or Zr had a calculated κ of 1.6 to 1.8 times the measured one, though two of LaLuO₃ had a third too little. So a rise in κ that comes from adding either may not be real.", "atoms_in_the_cell": {"Hf": 4, "O": 66, "Zr": 29}, "density_g_per_cm3": 6.192, "youngs_modulus_gpa": 137.851, "mean_coordination": 6.606, "mean_bond_length_angstrom": 2.138, "formation_energy_ev_per_atom": -3.657, "static_dielectric_constant": 28.777, "refractive_index": 2.228, "tauc_gap_ev": 4.906, "bulk_modulus_gpa": 144.57, "shear_modulus_gpa": 51.396, "electronic_dielectric_constant": 4.789, "hse06_gap_between_levels_at_gamma_ev": 4.487, "failures": [], "structure_from_the_learned_potential": {"cubic_cell_side_angstrom": 10.603, "positions_angstrom": {"Hf": [[8.119, 4.198, 4.573], [3.93, 5.037, 0.536], [9.529, 10.022, 6.435], [0.791, 2.545, 9.145]], "O": [[2.946, 0.528, 7.853], [0.05, 6.706, 1.971], [0.196, 2.98, 0.517], [1.581, 0.736, 9.854], [5.39, 5.891, 1.555], [9.494, 1.01, 1.284], [2.415, 4.655, 1.902], [0.976, 1.775, 3.162], [7.466, 10.202, 9.742], [4.22, 6.451, 3.98], [9.438, 3.439, 2.988], [2.724, 3.209, 9.035], [6.783, 5.712, 5.279], [0.934, 7.64, 4.309], [2.61, 1.007, 5.003], [4.793, 0.054, 0.393], [8.525, 9.051, 1.187], [7.559, 10.393, 3.195], [0.409, 9.22, 0.476], [0.515, 5.5, 10.458], [7.764, 7.02, 2.316], [0.47, 2.096, 7.19], [9.987, 7.105, 6.829], [5.658, 8.149, 10.559], [4.658, 3.532, 7.231], [7.998, 5.819, 7.687], [0.978, 9.712, 6.207], [5.361, 8.706, 7.575], [6.202, 8.113, 5.023], [8.044, 8.866, 7.41], [7.38, 3.166, 8.9], [4.74, 3.177, 0.58], [8.357, 4.662, 0.599], [9.827, 1.106, 5.135], [5.483, 0.478, 5.947], [6.731, 4.551, 3.077], [9.18, 6.157, 4.486], [7.376, 2.286, 3.906], [2.611, 3.415, 5.812], [2.892, 8.053, 7.39], [8.07, 0.769, 7.028], [4.768, 6.101, 7.316], [5.582, 8.844, 2.467], [4.187, 3.24, 3.514], [7.094, 1.72, 1.112], [7.374, 3.427, 6.319], [2.635, 5.993, 5.722], [5.23, 1.244, 8.517], [5.779, 5.599, 9.623], [9.501, 1.566, 9.233], [2.56, 10.053, 2.368], [9.854, 3.892, 5.794], [3.717, 9.148, 4.674], [2.638, 1.745, 1.167], [9.822, 3.923, 8.807], [3.075, 7.119, 1.29], [10.571, 9.901, 3.087], [1.015, 5.218, 7.474], [10.314, 9.973, 8.311], [2.989, 8.747, 9.901], [8.653, 7.165, 9.853], [5.086, 0.888, 2.978], [8.938, 8.751, 4.931], [0.54, 7.719, 9.062], [3.14, 5.909, 9.451], [1.012, 4.556, 4.007]], "Zr": [[9.263, 9.08, 9.83], [8.903, 2.617, 7.397], [7.2, 6.27, 0.406], [4.155, 7.587, 5.875], [3.135, 1.491, 3.059], [1.717, 9.512, 8.268], [5.836, 10.014, 4.243], [9.514, 8.061, 3.002], [6.16, 6.538, 3.431], [8.61, 2.701, 10.586], [0.855, 0.522, 1.253], [3.025, 4.825, 3.981], [6.505, 10.382, 7.907], [1.3, 7.296, 0.3], [5.996, 2.797, 2.45], [0.446, 6.007, 5.549], [6.379, 4.547, 7.784], [3.017, 4.852, 7.546], [1.66, 9.484, 4.346], [0.794, 2.575, 5.185], [8.015, 7.22, 6.122], [3.978, 8.917, 1.218], [0.242, 4.552, 1.829], [10.001, 5.957, 8.648], [3.963, 1.657, 6.632], [3.775, 1.529, 9.986], [9.055, 1.273, 3.246], [6.846, 10.168, 1.128], [4.526, 7.506, 8.982]]}}, "structure_relaxed_by_dft": {"cubic_cell_side_angstrom": 10.579, "positions_angstrom": {"Hf": [[8.099, 4.178, 4.569], [3.93, 5.043, 0.51], [9.528, 9.99, 6.432], [0.791, 2.549, 9.118]], "O": [[2.942, 0.523, 7.812], [0.054, 6.695, 1.957], [0.206, 2.956, 0.516], [1.597, 0.749, 9.823], [5.382, 5.864, 1.565], [9.459, 0.996, 1.264], [2.426, 4.632, 1.895], [0.968, 1.758, 3.148], [7.449, 10.207, 9.719], [4.213, 6.434, 3.978], [9.432, 3.418, 2.992], [2.724, 3.219, 9.028], [6.762, 5.689, 5.296], [0.908, 7.634, 4.294], [2.582, 1.014, 4.985], [4.778, 0.053, 0.406], [8.506, 9.014, 1.166], [7.557, 10.36, 3.178], [0.419, 9.207, 0.449], [0.511, 5.478, 10.433], [7.741, 7.007, 2.307], [0.468, 2.098, 7.167], [9.963, 7.1, 6.81], [5.659, 8.138, 10.534], [4.635, 3.523, 7.216], [7.981, 5.806, 7.678], [0.988, 9.671, 6.205], [5.373, 8.669, 7.55], [6.186, 8.09, 5.023], [8.053, 8.844, 7.442], [7.352, 3.167, 8.88], [4.732, 3.169, 0.592], [8.342, 4.652, 0.609], [9.82, 1.081, 5.125], [5.477, 0.466, 5.937], [6.737, 4.55, 3.075], [9.144, 6.15, 4.476], [7.364, 2.275, 3.903], [2.598, 3.417, 5.78], [2.907, 8.046, 7.398], [8.058, 0.757, 7.005], [4.752, 6.081, 7.3], [5.574, 8.806, 2.474], [4.186, 3.224, 3.517], [7.073, 1.721, 1.111], [7.336, 3.4, 6.302], [2.616, 5.997, 5.713], [5.217, 1.242, 8.499], [5.732, 5.577, 9.618], [9.48, 1.561, 9.204], [2.548, 10.026, 2.357], [9.822, 3.883, 5.78], [3.699, 9.135, 4.666], [2.628, 1.754, 1.176], [9.785, 3.908, 8.796], [3.083, 7.081, 1.272], [10.538, 9.888, 3.062], [0.996, 5.183, 7.452], [10.306, 9.978, 8.306], [2.987, 8.728, 9.895], [8.625, 7.14, 9.827], [5.093, 0.879, 2.968], [8.901, 8.743, 4.928], [0.535, 7.694, 9.026], [3.098, 5.916, 9.422], [0.999, 4.555, 3.991]], "Zr": [[9.227, 9.06, 9.79], [8.88, 2.607, 7.381], [7.178, 6.262, 0.411], [4.149, 7.576, 5.869], [3.141, 1.475, 3.046], [1.718, 9.508, 8.272], [5.85, 9.993, 4.233], [9.488, 8.039, 2.994], [6.144, 6.526, 3.431], [8.583, 2.695, 10.555], [0.851, 0.525, 1.24], [3.018, 4.815, 3.967], [6.492, 10.363, 7.884], [1.302, 7.282, 0.281], [5.983, 2.805, 2.446], [0.438, 5.994, 5.535], [6.352, 4.538, 7.743], [2.998, 4.845, 7.525], [1.648, 9.478, 4.335], [0.784, 2.568, 5.158], [7.986, 7.21, 6.122], [3.97, 8.891, 1.232], [0.253, 4.54, 1.823], [9.969, 5.939, 8.63], [3.952, 1.655, 6.598], [3.787, 1.548, 9.978], [9.048, 1.261, 3.231], [6.833, 10.148, 1.116], [4.509, 7.495, 8.96]]}}, "run_times": ["melt and quench on the learned potential PET-MAD-S 1.6 (with VASP's single points, to correct its pressure), 6 runs (99 to 102 atoms): 3,865 to 6,672 s each on 4 vCPUs (Intel Xeon).", "r²SCAN+rVV10 relaxation in VASP, 6 runs (99 to 102 atoms): 321 to 577 s each on 16 vCPUs (AMD EPYC, Intel Xeon).", "r²SCAN response to a field in VASP, 4 runs (99 to 102 atoms): 943 to 1,736 s each on 16 vCPUs (AMD EPYC, Intel Xeon).", "r²SCAN+rVV10 force constants in VASP, 4 runs (99 to 102 atoms): 568 to 755 s each on 16 vCPUs (AMD EPYC).", "r²SCAN+rVV10 elastic constants in VASP, 6 runs (99 to 102 atoms): 739 to 1,211 s each on 16 vCPUs (AMD EPYC, Intel Xeon).", "HSE06 levels in VASP, 4 runs (99 to 102 atoms): 211 to 293 s each on 16 vCPUs (AMD EPYC, Intel Xeon).", "r²SCAN optical spectrum in VASP, 4 runs (99 to 102 atoms): 604 to 1,479 s each on 16 vCPUs (AMD EPYC)."]}